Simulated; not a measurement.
{"formula": "C19H16BrOP", "space_group": "P2_1", "property": "relaxed structure and formation energy", "method": {"name": "r²SCAN+rVV10", "program": "dft", "known_error": "On molecular and organic crystals with hydrogen in our tests, none with a Hubbard U, it put 14 formation energies 0.1 eV per atom below their measured enthalpies, and made volumes 5% too small, on average. Its competing phases and elements may have used any of our builds. Put on one zero, their energies agreed within 0.13 meV per atom in nine of ten, but about one magnetic run in fifty ended in another state."}, "notes": ["The hull is built from a list of measured and predicted phases of these elements, in the same method. Most of those were relaxed by a learned potential and then loosely by DFT, which in a few left the potential's cell as it was.", "The formation energy leaves out zero-point energy, which matters with so much hydrogen.", "The cohesive energy is relative to free atoms, and not to free molecules.", "An organic compound can lie far above the hull and still keep, since its bonds change only over high barriers.", "The groups are judged by their atoms' distances, and leave out bonds to metals.", "A label such as C1 counts that element's sites, in the structure's order.", "Our list of phases has no other structure of this formula, so none was compared.", "In a crystal of molecules, the gap in r²SCAN+rVV10 was typically 35 to 45% narrower than by G₀W₀ in our tests."], "values": {"formation_energy_eV_per_atom": -0.02, "energy_above_hull_meV_per_atom": 224, "cohesive_energy_eV_per_atom": 5.07, "band_gap_eV": 3.38, "gap_is_direct": true, "least_direct_gap_eV": 3.38, "density_g_per_cm3": 1.51, "volume_Å3_per_atom": 10.73, "magnetic_order": "none", "covalent_groups_of_non_metals_per_formula_unit": {"C19H16BrOP": 1}, "dimensions_of_bonding": 0, "is_polar": true, "nearest_neighbours_Å": {"C–H": 1.08, "C–O": 1.35, "C–C": 1.39, "C–P": 1.82, "C–Br": 1.91}, "neighbours": {"C1": "2 C at 1.39 and 1.40 Å (123° apart) and 1 Br at 1.91 Å", "C2, C3, C4, C7, C8, C9, C12, C13, C15, C16, C17, C18 and C19": "1 H at 1.08 to 1.09 Å and 2 C at 1.39 to 1.40 Å (C–C–C 119 to 122°)", "C5": "3 H at 1.09 Å and 1 O at 1.43 Å", "C6, C11 and C14": "2 C at 1.39 to 1.41 Å (117 to 119° apart) and 1 P at 1.82 to 1.83 Å", "C10": "1 O at 1.35 Å and 2 C at 1.39 and 1.41 Å", "H1, H2, H3, H4, H5, H6, H7, H8, H9, H10, H11, H12, H13, H14, H15 and H16": "1 C at 1.08 to 1.09 Å", "P": "3 C (1 at 1.82 and 2 at 1.83 Å)", "O": "2 C at 1.35 and 1.43 Å (118° apart)", "Br": "1 C at 1.91 Å"}, "lowest_mixture_of_other_formulas": [{"formula": "C", "share_of_atoms": 0.382}, {"formula": "C4H12PBr", "space_group": "P6_3mc", "share_of_atoms": 0.379, "formation_energy_eV_per_atom": -0.288}, {"formula": "CH4", "space_group": "I-43m", "share_of_atoms": 0.171, "formation_energy_eV_per_atom": -0.258, "structure_is_from": "the Materials Project"}, {"formula": "H3PO4", "space_group": "P2_1/c", "share_of_atoms": 0.042, "formation_energy_eV_per_atom": -1.641, "structure_is_from": "the Materials Project"}, {"formula": "(H3O)Br", "space_group": "R3m", "share_of_atoms": 0.026, "formation_energy_eV_per_atom": -0.827, "structure_is_from": "the Materials Project"}], "energy_above_that_mixture_meV_per_atom": 224}, "structure": {"cell": {"a": 7.602, "b": 7.854, "c": 13.688, "beta": 93.72}, "sites": [["C", "2a", 0.0078, 0, 0.3331], ["C", "2a", 0.033, 0.7601, 0.5799], ["C", "2a", 0.0829, 0.5927, 0.5999], ["C", "2a", 0.1043, 0.3328, 0.3723], ["C", "2a", 0.1195, 0.3106, 0.9816], ["C", "2a", 0.1484, 0.0679, 0.2849], ["C", "2a", 0.1931, 0.2375, 0.3056], ["C", "2a", 0.2787, 0.6908, 0.8615], ["C", "2a", 0.342, 0.8099, 0.9302], ["C", "2a", 0.3622, 0.2081, 0.0837], ["C", "2a", 0.3916, 0.7955, 0.2761], ["C", "2a", 0.3968, 0.5817, 0.819], ["C", "2a", 0.4255, 0.0521, 0.6085], ["C", "2a", 0.4231, 0.0882, 0.1546], ["C", "2a", 0.4234, 0.8208, 0.3768], ["C", "2a", 0.4523, 0.0273, 0.7089], ["C", "2a", 0.4549, 0.6476, 0.2338], ["C", "2a", 0.487, 0.1991, 0.5655], ["C", "2a", 0.4787, 0.3195, 0.0421], ["H", "2a", 0.018, 0.7756, 0.0326], ["H", "2a", 0.1004, 0.8324, 0.5263], ["H", "2a", 0.1438, 0.4635, 0.3868], ["H", "2a", 0.1291, 0.4457, 0.0007], ["H", "2a", 0.139, 0.6838, 0.8401], ["H", "2a", 0.1907, 0.5342, 0.5642], ["H", "2a", 0.1904, 0.2871, 0.9159], ["H", "2a", 0.2528, 0.8977, 0.9629], ["H", "2a", 0.3008, 0.2951, 0.2695], ["H", "2a", 0.354, 0.9573, 0.5644], ["H", "2a", 0.3481, 0.4888, 0.7653], ["H", "2a", 0.3765, 0.9364, 0.4097], ["H", "2a", 0.4018, 0.914, 0.7426], ["H", "2a", 0.4305, 0.626, 0.1557], ["H", "2a", 0.4314, 0.4132, 0.9887], ["H", "2a", 0.4626, 0.2204, 0.4874], ["P", "2a", 0.2595, 0.939, 0.1959], ["O", "2a", 0.1862, 0.2063, 0.0609], ["Br", "2a", 0.0647, 0.2709, 0.6913]], "relaxed_in": "r²SCAN+rVV10", "before_relaxation": {"source": "a measured one from the Crystallography Open Database", "space_group": "P2_1", "cell": {"a": 7.755, "b": 7.913, "c": 13.831, "beta": 94.35}, "sites": [["C", "2a", 0.0156, 0, 0.3289], ["C", "2a", 0.0291, 0.7551, 0.5847], ["C", "2a", 0.0757, 0.5887, 0.6047], ["C", "2a", 0.1027, 0.3296, 0.3692], ["C", "2a", 0.12, 0.3122, 0.984], ["C", "2a", 0.1506, 0.0697, 0.282], ["C", "2a", 0.1913, 0.2384, 0.3034], ["C", "2a", 0.2863, 0.6956, 0.8593], ["C", "2a", 0.3476, 0.8116, 0.9278], ["C", "2a", 0.363, 0.2109, 0.0841], ["C", "2a", 0.3945, 0.8034, 0.2764], ["C", "2a", 0.4021, 0.5865, 0.818], ["C", "2a", 0.4159, 0.0723, 0.6068], ["C", "2a", 0.4221, 0.0927, 0.1546], ["C", "2a", 0.4335, 0.8364, 0.3747], ["C", "2a", 0.4517, 0.0385, 0.7035], ["C", "2a", 0.4522, 0.6532, 0.2382], ["C", "2a", 0.4724, 0.2218, 0.5675], ["C", "2a", 0.476, 0.3213, 0.0433], ["H", "2a", 0.0042, 0.7909, 0.0283], ["H", "2a", 0.0884, 0.818, 0.539], ["H", "2a", 0.1329, 0.444, 0.3826], ["H", "2a", 0.1387, 0.4312, 0.0016], ["H", "2a", 0.1662, 0.6899, 0.8401], ["H", "2a", 0.1675, 0.5368, 0.5739], ["H", "2a", 0.1789, 0.2868, 0.9255], ["H", "2a", 0.269, 0.8858, 0.9557], ["H", "2a", 0.2817, 0.2916, 0.272], ["H", "2a", 0.3523, 0.9931, 0.5667], ["H", "2a", 0.3598, 0.5069, 0.7705], ["H", "2a", 0.3951, 0.9386, 0.4021], ["H", "2a", 0.4111, 0.937, 0.7306], ["H", "2a", 0.4259, 0.6284, 0.1716], ["H", "2a", 0.4341, 0.4022, 0.9964], ["H", "2a", 0.4462, 0.2454, 0.5007], ["P", "2a", 0.2613, 0.9416, 0.1942], ["O", "2a", 0.1872, 0.2087, 0.0606], ["Br", "2a", 0.0543, 0.2721, 0.6961]]}}, "measured": ["Measured at 115 K: a = 7.755 Å, b = 7.913 Å, c = 13.831 Å and β = 94.35° (Journal of Organic Chemistry, 2012; COD 4027284). The relaxed volume is 3.6% smaller. In the measured cell, the relaxed fractional coordinates put every atom but H within 0.19 Å of its measured place, and every H within 0.29 Å. A measured place of H is often rough, above all where it was found with X-rays, which hardly see H and put it too near the atom that it is bonded to."], "notes_on_the_results": {"notes": ["DFT reaches this structure both by itself and after a learned potential has taken the relaxation's first steps. No distortion of lower symmetry was looked for, except any that an order of spins or orbitals brings, so the crystal may be unstable against one.", "The strongest bonds, judged by their lengths, form separate C₁₉H₁₆POBr groups, and the shortest contact between those is H–H at 2.14 Å. Between atoms other than H it is C–Br at 3.49 Å.", "The formation energy is relative to graphite, H₂ molecules, black P (measured enthalpies usually start from red P or else from white P, which lies higher), O₂ molecules and solid Br₂.", "No moments survive from a start with parallel spins.", "The band gap is direct, at the zone-boundary point k = (0.5, 0, 0). Here k is in the reciprocal axes of the conventional cell."]}, "run_times": {"relaxation_and_ground_state": ["The learned potential PET-MAD, first guess at the structure, which DFT may not use (76 atoms): 44 s on 4 vCPUs (AMD EPYC).", "r²SCAN+rVV10 single point, 2 runs (76 atoms, 12 k-points, spin-polarised): 35 to 36 s each on 16 vCPUs (Intel Xeon).", "r²SCAN+rVV10 relaxation, 4 runs (76 atoms): from 34 s (8 k-points, 10 steps) to 61 s (12 k-points, 12 steps) on 16 vCPUs (Intel Xeon), summing to 2.7 min.", "r²SCAN+rVV10 single point with band energies, 2 runs (76 atoms, 12 k-points): 38 s (bands at 42 k-points) and 46 s (bands at 28 k-points) on 16 vCPUs (Intel Xeon).", "Together these used 88 vCPU-minutes."]}}